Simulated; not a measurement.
{"formula": "Rb2AgInAs2", "space_group": "Ibam", "property": "Bader charges", "method": {"name": "r²SCAN+rVV10, with Bader's analysis of the density", "program": "our DFT code", "known_error": "In our tests on over 100 crystals, our DFT code's and VASP's mean charges of an element differed by 0.01 e in the median, and by about 0.3 e at most, in perchlorates, where our DFT code's match a calculation with all the electrons."}, "notes": ["A Bader charge is not an oxidation state: in a salt it's usually smaller, and in an alloy it also counts how the atoms share the space.", "Our own script averages the atoms' charges, and gives any maximum of the density on a bond between two like atoms of a non-metal or metalloid to those atoms."], "caution": "The crystal's structure or ground state is in some doubt; see the notes after the results.", "structure": {"cell": {"a": 6.463, "b": 16.159, "c": 6.551}, "sites": [["Rb", "8j", 0.2286, 0.1742, 0], ["Ag", "4a", 0, 0, 0.25], ["In", "4b", 0.5, 0, 0.25], ["As", "8j", 0.2329, 0.4029, 0]], "relaxed_in": "r²SCAN+rVV10", "starting_structure": "a calculated one from the Alexandria database"}, "values": {"mean_charges_e": {"Rb": 0.73, "Ag": 0.06, "In": 0.7, "As": -1.1}, "mean_basin_volumes_Å3": {"Rb": 29.3, "Ag": 22.0, "In": 20.4, "As": 35.0}}, "ground_state": {"method": "r²SCAN+rVV10", "program": "our DFT code", "energy_above_hull_meV_per_atom": 28, "magnetic_order": "none"}, "notes_on_the_results": {"notes": ["The remaining notes are on the crystal's structure and ground state.", "At its size, the gap in r²SCAN+rVV10 is typically 20 to 40% too narrow, by our tests, and can be under half the real one."]}, "run_times": {"this_property": ["Our DFT code, r²SCAN+rVV10 single point with Bader charges (12 atoms, 120 k-points): 45 s on 4 vCPUs (Intel Xeon)."]}}